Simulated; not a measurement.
{"formula": "Ba2Pd2Sn", "space_group": "Fdd2", "property": "band gap", "method": {"name": "HSE06, without phonons or spin–orbit coupling, but for the values that name the coupling", "program": "dft", "known_error": "In our tests HSE06 closed several narrow gaps, of up to 0.3 eV, and an optical one of 0.75 eV. A zero can also be false where the real crystal has a lower symmetry."}, "caution": "The crystal's structure or ground state is in some doubt; see the notes after the results.", "values": {"band_gap_eV": 0.0, "band_gap_with_spin_orbit_eV": 0.0}, "structure": {"cell": {"a": 11.088, "b": 16.568, "c": 6.209}, "sites": [["Ba", "16b", 0.0807, 0.2013, 0], ["Pd", "16b", 0.0878, 0.1258, 0.4996], ["Sn", "8a", 0, 0, 0.2612]], "relaxed_in": "r²SCAN", "starting_structure": "a calculated one, made by putting other elements into a structure from the Materials Project or the Crystallography Open Database and relaxing it with the learned potential PET-OMat"}, "ground_state": {"method": "r²SCAN", "program": "dft", "energy_above_hull_meV_per_atom": 0, "band_gap_eV": 0.0, "band_gap_with_spin_orbit_eV": 0.0, "magnetic_order": "none"}, "notes_on_the_results": {"notes": ["The valence and conduction bands overlap, by at least 0.08 eV.", "When HSE06 is made self-consistent with spin–orbit coupling, any gap is still under 0.05 eV.", "The remaining notes are on the crystal's structure and ground state.", "Learned potentials relaxed some other structures of this formula and put them higher, and DFT didn't calculate them, so one may still be lower.", "The ground state's bands, in r²SCAN, touch or overlap only slightly, and that functional can close a real gap."]}, "run_times": {"this_property": ["HSE06 single point with band energies (10 atoms, 75 k-points, bands at 7 k-points): 43 s on 16 vCPUs (AMD EPYC).", "HSE06+SOC single point with band energies (10 atoms, 75 k-points, bands at 2 k-points): 5.0 min on 32 vCPUs (AMD EPYC).", "Together these used 2.8 vCPU-hours."]}}